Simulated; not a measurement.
{"formula": "C15H12N4", "space_group": "P-1", "property": "band gap", "method": {"name": "HSE06, without phonons or spin–orbit coupling, but for the values that name the coupling", "program": "dft", "known_error": "In our tests on crystals of molecules or rare-gas atoms, HSE06's gap was 2 to 4.6 eV narrower than our G₀W₀'s and 3.8 narrower than one measured band gap, though 0.3 above one edge of absorption."}, "notes": ["Coordinates of k are in the reciprocal axes of the conventional cell."], "structure": {"cell": {"a": 6.606, "b": 8.788, "c": 10.667, "alpha": 90.37, "beta": 103.27, "gamma": 99.64}, "sites": [["C", "2i", 0, 0.0255, 0.2505], ["C", "2i", 0.2023, 0.1467, 0.2854], ["C", "2i", 0.2052, 0.9084, 0.785], ["C", "2i", 0.2279, 0.2532, 0.1787], ["C", "2i", 0.232, 0.8065, 0.679], ["C", "2i", 0.2433, 0.1979, 0.0591], ["C", "2i", 0.2374, 0.65, 0.6956], ["C", "2i", 0.2359, 0.4118, 0.195], ["C", "2i", 0.2571, 0.2997, 0.9609], ["C", "2i", 0.253, 0.8638, 0.56], ["C", "2i", 0.2536, 0.5037, 0.0909], ["C", "2i", 0.2616, 0.561, 0.5933], ["C", "2i", 0.2699, 0.4002, 0.6101], ["C", "2i", 0.2692, 0.6677, 0.1071], ["C", "2i", 0.2772, 0.7648, 0.4643], ["H", "2i", 0.0059, 0.0492, 0.6686], ["H", "2i", 0.0091, 0.9516, 0.1701], ["H", "2i", 0.208, 0.2144, 0.3728], ["H", "2i", 0.2116, 0.8437, 0.8725], ["H", "2i", 0.2275, 0.5977, 0.7866], ["H", "2i", 0.2437, 0.0759, 0.0426], ["H", "2i", 0.2321, 0.4642, 0.2869], ["H", "2i", 0.2655, 0.2581, 0.8665], ["H", "2i", 0.2532, 0.9855, 0.5431], ["H", "2i", 0.2957, 0.8075, 0.3716], ["H", "2i", 0.3383, 1.0052, 0.806], ["H", "2i", 0.3362, 0.085, 0.3066], ["N", "2i", 0.2601, 0.4508, 0.9739], ["N", "2i", 0.2769, 0.2711, 0.6264], ["N", "2i", 0.2805, 0.6146, 0.4785], ["N", "2i", 0.286, 0.8001, 0.1218]], "relaxed_in": "r²SCAN+rVV10", "starting_structure": "a measured one from the Crystallography Open Database"}, "values": {"band_gap_eV": 4.49, "gap_type": "indirect", "valence_top_at": "zone-boundary point k = (0, 0, 0.5)", "conduction_bottom_at": "zone-boundary point k = (0, 0.5, 0)", "least_direct_gap_eV": 4.52, "least_direct_gap_at": "zone-boundary point k = (0, 0.5, 0)", "band_gap_with_spin_orbit_eV": 4.49}, "ground_state": {"method": "r²SCAN+rVV10", "program": "dft", "energy_above_hull_meV_per_atom": 247, "band_gap_eV": 3.66, "magnetic_order": "none"}, "notes_on_the_results": {"notes": ["Spin–orbit coupling doesn't change the gap in r²SCAN on this structure, and so is taken not to change HSE06's.", "The remaining notes are on the crystal's structure and ground state.", "Its volume ends 7% smaller than in the measured structure from which it began. The calculation leaves out thermal and zero-point expansion."]}, "run_times": {"this_property": ["HSE06 single point with band energies (62 atoms, 12 k-points, bands at 6 k-points): 47 s on 16 vCPUs (Intel Xeon).", "r²SCAN single point, 2 runs (62 atoms): 8 s (18 k-points) and 31 s (72 k-points) on 16 vCPUs (Intel Xeon).", "r²SCAN single point with band energies, 2 runs (62 atoms, 18 k-points): 11 s (bands at 15 k-points) and 18 s (bands at 82 k-points) on 16 vCPUs.", "r²SCAN+SOC single point with band energies (62 atoms, 18 k-points, with a search for the band edges over many further k-points): 21 s on 16 vCPUs (AMD EPYC).", "Together these used 36 vCPU-minutes.", "Of these, the runs added for a study of the band edges with spin–orbit coupling (methods run: r²SCAN, r²SCAN+SOC) used 24 vCPU-minutes.", "A calculation may also rest on runs that weren't added for it."]}}